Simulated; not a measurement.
{"formula": "CuC4ONH7Cl", "space_group": "C2/m", "property": "orbital make-up of the electronic states", "method": {"name": "r²SCAN+rVV10, with Löwdin's projections of the states", "program": "our DFT code", "known_error": "In our tests on 61 crystals, our DFT code and VASP agreed within 0.05 eV on a centre and 1 point on a share nine times in ten, but another choice of orbitals often changes a share by 10 to 60% of itself, and typically moves a centre by 0.1 eV, or by 0.3 for an early metal's d and 0.7 for a metal's p."}, "notes": ["Our DFT code projects the states on free atoms' orbitals, made orthogonal by Löwdin's method, and our own script averages over energy, so counts and shares are approximate.", "A shell's centre is the mean energy of the middle 80% of its filled states, over all its element's atoms, and its marks are the means around their 10% and 90% points. Its count includes its share of the bonds, so a formally empty shell has one too.", "Energies are from the valence-band top, and states are counted down to −12 eV. A shell may have gaps between its marks, so its centre is a mean and needn't be a level. Weight in a distant band can pull a mark far out, and the centre too.", "The shares of the highest filled and the lowest empty state are means over any states that are degenerate with them. Those within 0.3 eV can differ, since a flatter band nearby can outweigh that state.", "The rest of the states lies in shells that aren't named, such as most elements' outer s, or in no orbital, as between the atoms. Most metals' empty p shells aren't projected on, so their neighbours' counts and shares take in part of that weight.", "The remaining notes are on the crystal's structure and ground state.", "r²SCAN binds monovalent Cu in halides too weakly against divalent Cu and the metal, by 0.3 to 0.5 eV for each Cu atom in our tests against measurement. So it makes the real CuCl, CuBr and CuI unstable, and halides with less Cu too stable.", "r²SCAN+rVV10 puts Cu's and Ag's filled d levels too high, so such a compound's gap is typically 0.6 to 1.1 eV too narrow, and can close."], "caution": "Some of these results are doubtful; see the notes after them.", "structure": {"cell": {"a": 11.494, "b": 8.53, "c": 8.085, "beta": 130.55}, "sites": [["N", "4i", 0.0831, 0, 0.7338], ["H", "4i", 0.3261, 0, 0.9474], ["H", "8j", 0.0718, 0.2435, 0.6993], ["H", "8j", 0.1738, 0.1485, 0.6328], ["H", "8j", 0.2432, 0.104, 0.0403], ["Cu", "4i", 0.0883, 0, 0.2454], ["C", "4i", 0.2342, 0, 0.9545], ["C", "4i", 0.2898, 0, 0.4607], ["C", "8j", 0.0719, 0.1414, 0.6182], ["O", "4i", 0.4201, 0, 0.5943], ["Cl", "4g", 0, 0.2106, 0]], "relaxed_in": "r²SCAN+rVV10", "starting_structure": "a measured one from the Crystallography Open Database"}, "values": {"filled_shells": {"N 2p": {"electrons_per_atom": 3.4, "centre_eV": -5.08, "lower_mark_eV": -9.4, "upper_mark_eV": -1.1}, "H 1s": {"electrons_per_atom": 0.7, "centre_eV": -5.54, "lower_mark_eV": -10.2, "upper_mark_eV": -2.9}, "Cu 3d": {"electrons_per_atom": 9.6, "centre_eV": -1.51, "lower_mark_eV": -3.6, "upper_mark_eV": -0.3}, "C 2p": {"electrons_per_atom": 2.8, "centre_eV": -5.76, "lower_mark_eV": -8.6, "upper_mark_eV": -3.2}, "O 2p": {"electrons_per_atom": 4.4, "centre_eV": -7.07, "lower_mark_eV": -9.7, "upper_mark_eV": -5.1}, "Cl 3p": {"electrons_per_atom": 5.7, "centre_eV": -2.44, "lower_mark_eV": -3.8, "upper_mark_eV": -0.4}}, "shares_within_0.3_eV_of_the_valence_band_top_percent": {"Cu 3d": 53, "Cl 3p": 25, "N 2p": 9, "C 2p": 4, "H 1s": 2, "O 2p": 1, "the rest": 6}, "shares_within_0.3_eV_of_the_conduction_band_bottom_percent": {"C 2p": 58, "O 2p": 22, "Cu 3d": 7, "Cl 3p": 2, "H 1s": 2, "the rest": 9}, "shares_of_the_highest_filled_state_percent": {"Cu 3d": 52, "Cl 3p": 24, "N 2p": 11, "C 2p": 4, "H 1s": 2, "O 2p": 1, "the rest": 6}, "shares_of_the_lowest_empty_state_percent": {"C 2p": 56, "O 2p": 21, "Cu 3d": 8, "Cl 3p": 2, "H 1s": 2, "the rest": 10}}, "ground_state": {"method": "r²SCAN+rVV10", "program": "our DFT code", "energy_above_hull_meV_per_atom": 221, "magnetic_order": "none"}, "notes_on_the_results": {"notes": ["What a shell has below the lowest energy that is counted, as in the 2s bands of N, O and F, is left out, so its count can be short. That limit may run through a band here, so the marks and centres of H 1s may depend on it.", "The remaining notes are on the crystal's structure and ground state.", "Its volume ends 5% smaller than in the measured structure from which it began. The calculation leaves out thermal and zero-point expansion."]}, "run_times": {"this_property": ["Our DFT code, r²SCAN+rVV10 single point with density of states (30 atoms, 5×5×5 k-mesh, 10×10×10 k-mesh for the density of states): 51 s on 16 vCPUs (AMD EPYC)."]}}